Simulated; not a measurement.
{"formula": "MnAl2Sb2(PO4)6", "space_group": "R-3", "property": "Mössbauer parameters", "of": {"nucleus": "121Sb"}, "method": {"name": "r²SCAN", "program": "dft", "known_error": "In our tests its isomer shifts missed 16 measured ones by 0.5 mm/s on average, and its quadrupole couplings missed 83 measured ones of various elements, three of them Sb's, by 10% in the median."}, "notes": ["Those differ slightly, which adds to the error of any difference between the runs, and can by itself fail a check.", "The parameters are for atoms at rest. Velocities are for the γ ray of 37.13 keV. They are calculated without the U, on the structure and in the magnetic order that r²SCAN+U gave. The coupling is eQVzz, for the ground level's tabulated quadrupole moment Q of −543 mb (Stone, IAEA, INDC(NDS)-0833, 2021).", "The hyperfine field rests on the calculated magnetic order, leaves out its orbital and dipolar parts, and isn't given as a value. At Sb in Pd₂MnSb it was 15% too large (Phys. Rev. C 13, OSTI 7362589).", "The isomer shift is against InSb, from the density at the nucleus by a straight line that is fitted to the measured shifts of 16 sites. In our tests that line put InSb itself at +0.47 mm/s, and not at zero. How well it ranks similar crystals hasn't been tested.", "Spin–orbit coupling is left out, which can move the gradients at and beside Sb. In our tests it moved some heavy elements' by next to nothing, and Bi's in Bi₂Se₃ by over half.", "The gradients are those of the magnetic state, whose order, uneven filling of the orbitals or slight distortion can give a site a gradient or an asymmetry that the structure's symmetry forbids.", "The remaining notes are on the crystal's structure and ground state.", "In our tests on oxides of divalent Mn or Ni, the gap in r²SCAN with a U was mostly too narrow, by up to 1.8 eV.", "r²SCAN+U can choose the wrong magnetic order, or give one to a crystal that really has none."], "caution": "The crystal's structure or ground state is in some doubt; see the notes after the results.", "values": {"sites": {"Sb": {"isomer_shift_mm_per_s": 9.82, "quadrupole_coupling_mm_per_s": -0.83, "Vzz_1e21_V_per_m2": 1.9, "asymmetry": 0, "Vzz_axis": "along c", "contact_hyperfine_field_T": null}}}, "structure": {"cell": {"a": 8.32, "c": 21.22}, "sites": [["Mn", "3a", 0, 0, 0], ["Al", "6c", 0, 0, 0.1442], ["Sb", "6c", 0, 0, 0.3579], ["P", "18f", 0.0104, 0.2923, 0.7517], ["O", "18f", 0.0067, 0.1901, 0.8098], ["O", "18f", -0.0145, 0.8187, 0.9157], ["O", "18f", 0.069, 0.2222, 0.6926], ["O", "18f", 0.0734, 0.2174, 0.4106]], "relaxed_in": "r²SCAN+U (U = 1.7 eV on Mn)", "starting_structure": "a calculated one from the Materials Project"}, "ground_state": {"method": "r²SCAN+U", "program": "dft", "energy_above_hull_meV_per_atom": 0, "magnetic_order": "ferromagnetic", "kind_of_order_is_decided_in_this_method": false}, "notes_on_the_results": {"notes": ["At Sb the calculation gives a contact hyperfine field of +0.7 T, counted as positive along the crystal's net spin moment.", "By Löwdin's projections, Sb's valence shell holds 0.91 s and 1.66 p electrons, of which the p orbital along the axis of Vzz holds 0.55 electrons, and the two across it 0.56 each on average. These counts move charge from anions to cations, so they compare only between sites with like neighbours, and to about 0.03 electron. In our tests an imbalance of under 0.2 electron followed the gradient poorly. In a few test crystals an s electron was worth about −19 mm/s of shift, and a p electron +1.", "The remaining notes are on the crystal's structure and ground state.", "The magnetic order is undecided, since the lowest states are too close to rank with confidence. The spins lie 8.3 Å or more apart and hardly couple, so they would be paramagnetic at all but the lowest temperatures."]}, "run_times": {"this_property": ["r²SCAN single point, 2 runs (35 atoms, spin-polarised): 7 s (3×3×3 k-mesh) and 16 s (98 k-points) on 16 vCPUs (AMD EPYC).", "r²SCAN single point with electric field gradients (35 atoms, 98 k-points, spin-polarised): 27 s on 16 vCPUs (AMD EPYC).", "r²SCAN single point (35 atoms, 98 k-points, spin-polarised): 39 s on 16 vCPUs (AMD EPYC).", "Together these used 24 vCPU-minutes."]}}